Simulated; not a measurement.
{"formula": "NaTlV2Cl8", "space_group": "R-3", "property": "refractive index and optical absorption", "method": {"name": "r²SCAN+U+rVV10 by independent particles, moved to HSE06's gap, without excitons, local fields, phonons or spin–orbit coupling", "program": "dft", "known_error": "We have no test on magnets, and in our tests on 54 other crystals with direct gaps over 1.2 eV, it missed the refractive index measured below the gap by 3% on average."}, "notes": ["In a magnet one shift for all transitions is crude, and those within an ion's own shell, which colour many such crystals, are missing. If p, d or f levels of Tl form a band edge, spin–orbit coupling mixes them, which can brighten a weak or forbidden transition, though not one that parity forbids.", "The onsets share the error of HSE06's gap. In our tests on 44 magnetic insulators of 3d metals, HSE06 missed the measured gap, mostly an edge of absorption, by 0.7 eV on average, and was usually too wide.", "Coordinates of k are in the reciprocal axes of the conventional cell.", "The remaining notes are on the crystal's structure and ground state.", "In our tests on five chlorides and bromides, the gap in r²SCAN with a U was up to 1.5 eV too narrow.", "r²SCAN+U+rVV10 can choose the wrong magnetic order, or give one to a crystal that really has none."], "caution": "The crystal's structure or ground state is in some doubt; see the notes after the results.", "values": {"refractive_index_at_long_wavelengths": 1.81, "electronic_permittivity": 3.27, "refractive_index_at_589_nm": 1.85, "birefringence_at_long_wavelengths": 0.005, "birefringence_at_589_nm": 0.006, "abbe_number": 23, "onset_of_direct_absorption_at_1_per_μm_eV": 3.52, "onset_above_band_gap_eV": 0.06, "onset_of_direct_absorption_at_10_per_μm_eV": 3.66, "direct_absorption_at_589_nm_per_μm": 0, "efficiency_of_an_ideal_solar_cell_0.5_μm_thick_by_direct_absorption_percent": 1.2}, "structure": {"cell": {"a": 6.422, "c": 26.837}, "sites": [["Na", "3a", 0, 0, 0], ["Tl", "3b", 0, 0, 0.5], ["V", "6c", 0, 0, 0.2494], ["Cl", "6c", 0, 0, 0.1665], ["Cl", "18f", -0.0124, 0.3454, 0.9397]], "relaxed_in": "r²SCAN+U+rVV10 (U = 1 eV on V)", "starting_structure": "a calculated one from the Alexandria database"}, "ground_state": {"method": "r²SCAN+U+rVV10", "program": "dft", "energy_above_hull_meV_per_atom": 94, "magnetic_order": "ferromagnetic", "kind_of_order_is_decided_in_this_method": false}, "notes_on_the_results": {"notes": ["Every transition is moved up by 1.25 eV, which makes the least direct gap 3.47 eV, as in HSE06. That is also its band gap, to within 0.02 eV.", "The transition across r²SCAN+U+rVV10's least direct gap, at a point near k = (0.4, −0.05, 1.3), is forbidden or nearly so: its Kane energy 2|p|²/m is under 0.01 eV. The first transition at that point whose mean Kane energy is 1 eV or more lies 2.90 eV higher.", "The polarisations' onsets lie close together: their spread, from where one reaches 1 per μm to where all do, is 0.04 eV.", "Up to 10 eV, the mean ε₂, smoothed by 0.1 eV, has peaks of 1.1 at 3.7 eV, 2.3 at 5.5 eV and 6.4 at 7.8 eV.", "The remaining notes are on the crystal's structure and ground state.", "The magnetic order is undecided, since the lowest states are too close to rank with confidence.", "The gap depends on the order: in r²SCAN+U+rVV10 and on the same k-points, another state, with opposed spins and no net moment, has a gap that is 0.09 eV wider."]}, "run_times": {"this_property": ["HSE06 single point with band energies (12 atoms, 25 k-points, bands at 6 k-points, spin-polarised): 19 s on 16 vCPUs (AMD EPYC).", "r²SCAN+U+rVV10 single point with independent-particle optics (12 atoms, 196 k-points, 122 bands, k·p interpolation between the k-points, spin-polarised): 22 s on 16 vCPUs (AMD EPYC).", "r²SCAN+U+rVV10 single point with independent-particle optics (12 atoms, 196 k-points, 1 k-point for the optics, 32 empty bands, spin-polarised): 23 s on 16 vCPUs (AMD EPYC).", "Together these used 17 vCPU-minutes."]}}